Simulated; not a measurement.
{"conductor": "Rh (fcc)", "boundary": "Σ9 (114)[1-10] symmetric tilt boundary", "disorientation_deg": 38.9, "guest": "Al", "series": ["The resistance that guests add to the Σ9 (114)[1-10] symmetric tilt boundary of Rh (fcc)", "The resistance that Al adds to conductors' grain boundaries"], "method": "Landauer transmission at zero bias between two semi-infinite perfect crystals, from plane-wave PAW DFT in our DFT code, in r²SCAN, PBEsol and LAK (the meta-GGA of Lebeda, Aschebrock and Kümmel), all on one structure. The junction's potential comes from a slab of 120 atoms, with about 15 Å or more of each crystal, k-points that span 38 Å or more, a Gaussian smearing of 0.1 eV and no search for lower electronic states. Each crystal's potential comes from a bulk run of its own. The plane waves fade out smoothly around 450 eV in r²SCAN, 360 eV in PBEsol and 570 eV in LAK. The conductance per area, G, is averaged over the electrons' energies at 300 K, with the atoms at rest, and is summed over 510 inequivalent k-points in r²SCAN, which the program refined. With G₁ and G₂ the perfect crystals' ballistic conductances, the specific resistance is 1/G − (1/G₁ + 1/G₂)/2, a formula that takes the arriving electrons' directions to be randomised. 1 fΩ m² is 10⁻¹⁵ Ω m². Those sizes and methods are of the cell with 3.26 guests per nm². The clean boundary has the same cutoffs, in its own repeat.", "structure_found_by": "The clean boundary is flat, ordered and at 0 K. 1,774 trials on interatomic potentials, ranked by the learned potential PET-MAD, proposed its forms. r²SCAN relaxed the best in a periodic bicrystal, whose boundaries are about 12 Å apart, and this is the lowest that ended soundly, or the simplest that ties with it. It was then set between two perfect crystals at r²SCAN's lattice, which were held at the offset of that bicrystal's grains, and r²SCAN relaxed the 24 Å between them again, in a slab with about 7 Å or more of each. At 0.82 guests per nm², a learned potential proposed the guest's sites, r²SCAN relaxed 8 of them, and the lowest sound one was taken. Each denser cell starts from that site in a smaller repeat, with no new search, so it needn't be the lowest form at its coverage, and whether it would form wasn't calculated. Every cell was relaxed as a bicrystal with guests at one of its two boundaries, whose grains could part and slide, and then between perfect crystals as the clean one was. The guests are an ordered array, and not a random one. The dilute guest had no moment over 0.1 μB, so no cell has spin.", "tests": "On 15 ordered grain boundaries in 11 conductors, 25 Å of each crystal in the slab changed the resistance by at most 0.5%. Relaxing a region about 10 Å thicker around each of those boundaries changed its resistance by at most 2%. As a second code, SIESTA with TBtrans repeated 200 of our smaller ordered boundaries in PBEsol, on the same structures and by the same formula. Of those, 95 had a guest, and 183 were drawn at random. It gave no result on 2 more. Our DFT code's whole resistance differed from SIESTA's by a median 1.3%, and by at most 20%. In seven null tests, in which the guest was the host's own atom in a shaken supercell, the resistance came within 1.5% of the clean boundary's, and our margin for a real change is twice that. Without the refined run, what the guests add in the main method moved by a median 0.2% of the clean boundary's resistance, and by at most 3%, in 51 cells of 19 cases. A null test at copper's coherent twin was then 3.6% off, so without that run the margin is 7% at a boundary that reflects under a tenth.", "lab_check": "We found no usable measurement of what a known amount of an impurity adds to a boundary's resistance. On elemental metals' clean boundaries this method missed its lab check, as in earlier studies, since real polycrystals resisted up to several times as much.", "the_dilute_site": {"about": "In r²SCAN, PBEsol and RPBE, on r²SCAN's structures, scaled to each method's lattice, at a fixed length and at 0 K. A negative energy favours the boundary over the guest's lowest site in the bulk. In 20 tests, twice the area moved such an energy by about 0.04 eV on average (3 to 6% of the mean size), and by 0.2 eV at most. The lab check above isn't of these energies.", "sort": "in place of Rh", "distance_from_the_boundary's_plane_A": 1.11, "segregation_energy_eV": {"r²SCAN": -0.18, "PBEsol": -0.19, "RPBE": -0.16}}, "by_coverage": [{"guests_per_nm2": 0.82, "guests'_spacing_along_their_rows_and_between_those_A": [10.7, 11.3], "doubts": ["Some of these results are doubtful; see the notes after them."], "results": {"r²SCAN": {"specific_resistance_fOhm_m2": 0.418, "conductance_per_fOhm_m2": 1.191, "perfect_crystal's_ballistic_conductance_per_fOhm_m2": 2.37, "percent_of_channels_reflected": 49.8, "program's_estimate_of_the_k_sum's_error_in_the_conductance_percent": 0.9}, "PBEsol": {"specific_resistance_fOhm_m2": 0.429, "conductance_per_fOhm_m2": 1.171, "perfect_crystal's_ballistic_conductance_per_fOhm_m2": 2.36, "percent_of_channels_reflected": 50.3, "program's_estimate_of_the_k_sum's_error_in_the_conductance_percent": 0.8}, "LAK": {"specific_resistance_fOhm_m2": 0.407, "conductance_per_fOhm_m2": 1.212, "perfect_crystal's_ballistic_conductance_per_fOhm_m2": 2.39, "percent_of_channels_reflected": 49.3, "program's_estimate_of_the_k_sum's_error_in_the_conductance_percent": 0.8}}, "clean_boundary's_specific_resistance_fOhm_m2": {"r²SCAN": 0.41, "PBEsol": 0.419, "LAK": 0.399}, "added_resistance_fOhm_m2": {"r²SCAN": 0.009, "PBEsol": 0.01, "LAK": 0.008}, "added_as_percent_of_the_clean": {"r²SCAN": 2, "PBEsol": 2, "LAK": 2}, "agreement": "The change is within our margin of 3% in every method.", "in_r²SCAN": {"guest's_neighbours_within_1.25_times_its_shortest_bonds_A": {"Rh": [2.53, 2.53, 2.56, 2.65, 2.65, 2.7, 2.7, 2.77, 2.77, 2.91, 2.91, 2.94]}, "widening_over_the_clean_boundary_A": 0.0, "grains'_slide_from_the_start_A": 0.0, "largest_change_in_a_distance_under_3.5_A_from_the_start_A": 0.01, "guest's_Bader_charge_e": 2.07}, "notes_on_the_results": {"doubts": ["In r²SCAN and PBEsol and LAK this cell or the clean one lacks the second, refined self-consistent run, so their difference is less sure."]}}, {"guests_per_nm2": 3.26, "guests'_spacing_along_their_rows_and_between_those_A": [2.7, 11.4], "doubts": ["Some of these results are doubtful; see the notes after them."], "results": {"r²SCAN": {"specific_resistance_fOhm_m2": 0.455, "conductance_per_fOhm_m2": 1.14, "perfect_crystal's_ballistic_conductance_per_fOhm_m2": 2.37, "percent_of_channels_reflected": 51.9, "program's_estimate_of_the_k_sum's_error_in_the_conductance_percent": 0.8}, "PBEsol": {"specific_resistance_fOhm_m2": 0.465, "conductance_per_fOhm_m2": 1.124, "perfect_crystal's_ballistic_conductance_per_fOhm_m2": 2.36, "percent_of_channels_reflected": 52.3, "program's_estimate_of_the_k_sum's_error_in_the_conductance_percent": 0.8}, "LAK": {"specific_resistance_fOhm_m2": 0.444, "conductance_per_fOhm_m2": 1.159, "perfect_crystal's_ballistic_conductance_per_fOhm_m2": 2.39, "percent_of_channels_reflected": 51.5, "program's_estimate_of_the_k_sum's_error_in_the_conductance_percent": 0.8}}, "clean_boundary's_specific_resistance_fOhm_m2": {"r²SCAN": 0.41, "PBEsol": 0.419, "LAK": 0.399}, "added_resistance_fOhm_m2": {"r²SCAN": 0.045, "PBEsol": 0.046, "LAK": 0.045}, "added_as_percent_of_the_clean": {"r²SCAN": 11, "PBEsol": 11, "LAK": 11}, "agreement": "All 3 methods with a value have it raise the resistance, by 11%.", "in_r²SCAN": {"guest's_neighbours_within_1.25_times_its_shortest_bonds_A": {"Rh": [2.46, 2.46, 2.51, 2.59, 2.59, 2.74, 2.74, 3.0, 3.0, 3.01], "Al": [2.69, 2.69]}, "widening_over_the_clean_boundary_A": -0.03, "grains'_slide_from_the_start_A": 0.04, "largest_change_in_a_distance_under_3.5_A_from_the_start_A": 0.09, "guest's_Bader_charge_e": 2.09}, "notes_on_the_results": {"doubts": ["In r²SCAN and PBEsol and LAK this cell or the clean one lacks the second, refined self-consistent run, so their difference is less sure."]}}], "the_boundary": {"about": "In r²SCAN, for the clean boundary in the periodic bicrystal. A bond joins atoms within 3.24 Å. An atom is disturbed if its neighbours lie, as a root mean square, over a tenth of the shortest bond from their places in either grain.", "lattice_constants_A": [3.801, 3.801, 3.801], "energy_J_m2": 1.258, "excess_volume_A3_per_A2": 0.16, "repeat's_area_A2": 30.6, "the_boundary's_plane_is": "a glide plane", "disturbed_atoms_per_nm2": 45.7, "net_bonds_missing_per_nm2": 6.5, "shortest_distances_A": {"bicrystal": {"Rh–Rh": 2.57}, "bulk": {"Rh–Rh": 2.69}}}, "structure_at_3.26_guests_per_nm2": {"guest's_place_among_the_atoms_between_counted_from_0": 24, "repeat_in_the_plane_A": [[2.6874, 0.0, 0.0], [0.0, 11.4019, 0.0]], "lower_crystal": {"fills_the_heights_below_A": 0.082, "vectors_A": [[-2.6874, 0.0, 0.0], [0.0, -11.4019, 0.0], [1.3437, -4.4341, 0.4479]], "atoms_A": [["Rh", 2.016, 2.851, 6.128]]}, "atoms_between_A": [["Rh", 0.672, 3.484, 0.3], ["Rh", 2.016, 10.455, 0.767], ["Rh", 0.672, 6.02, 1.191], ["Rh", 2.016, 1.587, 1.653], ["Rh", 0.672, 8.556, 2.106], ["Rh", 2.016, 4.115, 2.526], ["Rh", 0.672, 11.102, 3.016], ["Rh", 2.016, 6.646, 3.421], ["Rh", 0.672, 2.222, 3.897], ["Rh", 2.016, 9.199, 4.339], ["Rh", 0.672, 4.741, 4.755], ["Rh", 2.016, 0.346, 5.287], ["Rh", 0.672, 7.276, 5.645], ["Rh", 2.016, 2.834, 6.151], ["Rh", 0.672, 9.841, 6.552], ["Rh", 2.016, 5.355, 6.965], ["Rh", 0.672, 0.974, 7.6], ["Rh", 2.016, 7.96, 7.858], ["Rh", 0.672, 3.465, 8.392], ["Rh", 2.016, 10.48, 8.853], ["Rh", 0.672, 6.027, 9.083], ["Rh", 2.016, 1.574, 9.998], ["Rh", 0.672, 8.511, 10.075], ["Rh", 2.016, 4.298, 10.541], ["Al", 0.672, 10.824, 11.041], ["Rh", 0.672, 6.384, 11.605], ["Rh", 0.672, 2.804, 12.187], ["Rh", 2.016, 8.482, 12.353], ["Rh", 2.016, 0.617, 12.719], ["Rh", 2.016, 5.072, 13.363], ["Rh", 0.672, 10.015, 13.936], ["Rh", 2.016, 2.776, 14.471], ["Rh", 0.672, 7.254, 14.532], ["Rh", 2.016, 0.352, 15.34], ["Rh", 0.672, 4.745, 15.66], ["Rh", 2.016, 9.118, 16.064], ["Rh", 0.672, 2.211, 16.654], ["Rh", 2.016, 6.633, 16.921], ["Rh", 0.672, 11.033, 17.486], ["Rh", 2.016, 4.126, 17.926], ["Rh", 0.672, 8.518, 18.323], ["Rh", 2.016, 1.553, 18.846], ["Rh", 0.672, 6.021, 19.216], ["Rh", 2.016, 10.42, 19.706], ["Rh", 0.672, 3.467, 20.152], ["Rh", 2.016, 7.901, 20.579], ["Rh", 0.672, 0.919, 21.064], ["Rh", 2.016, 5.37, 21.47], ["Rh", 0.672, 9.791, 21.944], ["Rh", 2.016, 2.827, 22.386], ["Rh", 0.672, 7.262, 22.826], ["Rh", 2.016, 0.288, 23.291], ["Rh", 0.672, 4.726, 23.718], ["Rh", 2.016, 9.157, 24.177]], "upper_crystal": {"fills_the_heights_above_A": 24.4, "vectors_A": [[2.6874, 0.0, 0.0], [0.0, 11.4019, 0.0], [-1.3437, 4.4341, 0.4479]], "atoms_A": [["Rh", 0.672, 8.523, 18.353]]}}, "run_times": ["r²SCAN relaxation between two leads, in our DFT code (86 atoms): 10 s on one H200.", "r²SCAN relaxation of a bicrystal and its third vector, in our DFT code, 2 runs (216 atoms): 97 to 583 s each on 32 vCPUs (AMD EPYC, Intel Xeon).", "r²SCAN relaxation between two leads, in our DFT code, in which at least one calculation stopped for want of memory: 625 s on 32 vCPUs (Intel Xeon).", "r²SCAN relaxation between two leads, in our DFT code (344 atoms): 45 s on one H100.", "r²SCAN transmission in our DFT code (480 atoms): 1,300 s on one H100.", "PBEsol transmission in our DFT code (480 atoms): 1,189 s on one H100.", "LAK transmission in our DFT code (480 atoms): 3,884 s on one H100.", "r²SCAN transmission in our DFT code, 2 runs (120 atoms): 892 to 2,199 s each on 32 vCPUs (AMD EPYC 9755).", "PBEsol transmission in our DFT code, 2 runs (120 atoms): 817 to 2,101 s each on 32 vCPUs (AMD EPYC 9755).", "LAK transmission in our DFT code, 2 runs (120 atoms): 1,144 to 2,063 s each on 32 vCPUs (AMD EPYC 9755).", "r²SCAN relaxation of a bicrystal and its third vector, in our DFT code, 2 runs (54 atoms): 46 to 63 s each on 16 vCPUs (AMD EPYC, Intel Xeon).", "r²SCAN relaxation between two leads, in our DFT code (86 atoms): 108 s on 32 vCPUs (AMD EPYC)."]}